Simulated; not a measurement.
{"formula": "Ba2PrRuO6", "space_group": "C2/m", "property": "Mössbauer parameters", "of": {"nucleus": "99Ru"}, "method": {"name": "r²SCAN", "program": "our DFT code", "known_error": "In our tests its isomer shifts missed 11 measured ones by 0.06 mm/s on average, of a range of 1.9."}, "notes": ["The parameters are for atoms at rest. Velocities are for the γ ray of 89.4 keV. The coupling is eQVzz, for the excited level's tabulated quadrupole moment Q of +231 mb (Stone, IAEA, INDC(NDS)-0833, 2021).", "The hyperfine field rests on the calculated magnetic order, leaves out its orbital and dipolar parts, which can be as large, and isn't given as a value. In our tests on two oxides, with parallel spins, it was 0.9 and 2.9 times the measured one.", "The isomer shift is against Ru metal, from the density at the nucleus by a straight line that is fitted to the measured shifts of 11 sites. Four of those are complex ions, which we calculated in salts of our own choice. We haven't compared this nucleus's calculated couplings with measured ones. Any hyperfine field from the 4f moments of Pr is left out.", "The gradients are those of the magnetic state, whose order, uneven filling of the orbitals or slight distortion can give a site a gradient or an asymmetry that the structure's symmetry forbids.", "The gradient at Ru depends on how its open d shell is filled, which spin–orbit coupling, left out here, can change. In our tests on four salts of Fe with nearly degenerate d orbitals, the splittings were mostly 1.6 to 3 times too large.", "The remaining notes are on the crystal's structure and ground state.", "Pr is calculated as trivalent, with its 4f electrons held in the core, so their moment and levels are left out. Its PAW file is pslibrary's, regenerated with an added f projector that was set by agreement with VASP.", "Pr's filled 4f level can really lie above the anions' bands, and narrow the gap greatly.", "r²SCAN can choose the wrong magnetic order, or give one to a crystal that really has none."], "caution": "The crystal's structure or ground state is in some doubt; see the notes after the results.", "values": {"sites": {"Ru": {"isomer_shift_mm_per_s": 0.09, "quadrupole_coupling_mm_per_s": 0.02, "Vzz_1e21_V_per_m2": 0.27, "asymmetry": 0.27, "Vzz_axis": "along b", "contact_hyperfine_field_T": null}}}, "structure": {"cell": {"a": 10.426, "b": 6.018, "c": 6.074, "beta": 125.27}, "sites": [["Ba", "4i", 0.2482, 0, 0.7453], ["Pr", "2a", 0, 0, 0], ["Ru", "2d", 0, 0.5, 0.5], ["O", "4i", 0.273, 0, 0.2243], ["O", "8j", 0.0258, 0.2707, 0.2998]], "relaxed_in": "r²SCAN", "starting_structure": "a calculated one from the Materials Project"}, "ground_state": {"method": "r²SCAN", "program": "our DFT code", "energy_above_hull_meV_per_atom": 0, "magnetic_order_without_4f_moments": "antiferromagnetic"}, "notes_on_the_results": {"notes": ["At Ru the calculation gives a contact hyperfine field of size 50.0 T.", "By Löwdin's projections, Ru's d orbitals hold 5.92 electrons, and dxy + dx²−y² − (dxz + dyz)/2 − dz² is 0.00, with z along the axis of Vzz. These counts move charge from anions to cations, so they compare only between sites with like neighbours, and to about 0.03 electron. A positive imbalance makes Vzz more positive, but uneven p orbitals, which aren't counted, often outweigh it.", "The remaining notes are on the crystal's structure and ground state.", "The crystal's relaxation began in space group P2_1/c with 20 atoms in the primitive cell, and ended within 0.03 Å of the higher symmetry of space group C2/m.", "Without a U, the gap in r²SCAN of a compound with moments on an open d shell can be several times too narrow.", "The ground state leaves out spin–orbit coupling, which is strong on Ru, and can change or remove the moments, and with them the order and any gap."]}, "run_times": {"this_property": ["Our DFT code, r²SCAN single point with electric field gradients (20 atoms, 108 k-points, spin-polarised): 37 s on 16 vCPUs (AMD EPYC).", "Our DFT code, r²SCAN single point (20 atoms, 108 k-points, spin-polarised): 43 s on 16 vCPUs (AMD EPYC).", "Together these used 21 vCPU-minutes."]}}